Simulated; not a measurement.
{"formula": "CoPtO2", "space_group": "R-3m", "property": "barrier to an atom's migration", "of": {"atom": "O", "mechanism": "interstitial", "path": "the easiest"}, "method": {"name": "r²SCAN+U (U = 2.3 eV on Co) in a supercell, on paths from nudged elastic bands in the learned potential PET-OMat", "program": "The DFT code, with UPET 0.3.1 and ASE 3.30 for the paths"}, "notes": ["The barrier is the least energy, above the lowest form of one isolated interstitial, at which the hops that were found join into an endless path. The energy to make the interstitial, its binding to other defects, and zero-point motion are left out.", "Each energy has its own size correction, for the strain between the defect and its periodic copies, which the potential finds in a cell of 256 atoms.", "Within one search, any second potential only recalculates the energies, with no atom moved, and its figures aren't given here.", "The search follows a limited number of forms and hops, and can miss a lower path.", "Fixed settings of the search for hops, unless a run says otherwise: BFGS relaxes the defect's forms to 0.015 eV/Å or for 150 steps, whichever comes first. A band starts with 5 to 9 images between its ends, and has springs of 1 eV/Å² and the improved tangent. FIRE moves it to 0.3 eV/Å or for 25 steps, and then, with its top image climbing and looser limits for the others, to 0.04 eV/Å or for 80 steps. A band that passes a resting place is split there. A top image that hasn't settled is then moved on its own, by BFGS. A hop is given up if its ends relax to other places, if over 0.12 eV/Å is left on its top image, or if an atom jumps over 2.2 Å between images. In a larger cell BFGS relaxes each form and saddle to 0.01 eV/Å or for 110 steps, with a saddle kept from moving along its band. Any band still running 120 minutes into the search is stopped, and so is any relaxation at 180 minutes.", "Fixed settings of DFT's correction of a hop: it takes up to 10 quasi-Newton steps, which start from the potential's force constants and move no atom over 0.2 Å. They end once the next is predicted to change the energy by under 0.02 eV, or 0.06 after the last that is allowed, and that change is added. A saddle whose first forces reach 0.15 eV/Å (rms) is also tested by a step off it.", "The values leave out spin–orbit coupling."], "caution": "The crystal's structure or ground state is in some doubt; see the notes after the results.", "structure": {"cell": {"a": 2.825, "c": 17.808}, "sites": [["Co", "3a", 0, 0, 0], ["Pt", "3b", 0, 0, 0.5], ["O", "6c", 0, 0, 0.3879]], "relaxed_in": "r²SCAN+U (U = 2.3 eV on Co)", "starting_structure": "a calculated one from the Materials Project"}, "values": {"barrier_eV": 1.41, "path_crosses_the_crystal": "in the ab plane", "hops_calculated_in_DFT": [{"between": "two like interstitial sites", "length_Å": 1.63, "direction": "along ⟨1 −1 0⟩", "saddle_above_the_lowest_form_eV": 1.41}], "neighbours_of_the_moving_atom": {"at_the_limiting_saddle": "2 Pt at 1.85 Å, 2 more Pt at 2.54 Å and 1 Co at 2.75 Å", "nearest_other_atom_there": "O at 2.31 Å", "nearest_Pt_there_had_they_not_moved": "1.44 Å"}, "size_correction_in_the_barrier_eV": -0.1, "by_the_learned_potential_alone": {"barrier_eV": 1.51, "energies_along_the_limiting_hop_without_size_correction_eV": [0.0, 0.33, 1.21, 1.61, 1.09, 0.28, 0.0], "limiting_hop_bows_by_Å": 0.4}}, "ground_state": {"method": "r²SCAN+U", "program": "dft", "energy_above_hull_meV_per_atom": 0, "magnetic_order": "none"}, "notes_on_the_results": {"notes": ["The supercell has 64 atoms and repeats every 8.8 Å, with the crystal's lattice held. The interstitial is neutral, since the crystal comes out as a metal. If the real one has a gap, its interstitial may be charged, and have another barrier. PET-MAD was tried first, but didn't reach the saddle of a hop that might decide the barrier.", "The potential's own values, the hops' lengths and the size corrections come from structures that the learned potential PET-OMat relaxed and DFT didn't. The potential was trained on PBE.", "As the potential relaxes it, without DFT, the interstitial is at (0.00, 0.00, 0.16), with 3 Pt at 1.93 Å and 1 Co at 2.87 Å.", "For the interstitial, DFT's energy is that of a structure which the potential relaxed and DFT didn't, since DFT's forces on it were already small.", "On the potential's interstitial and saddle, r²SCAN+U found forces of 0.10 eV/Å (rms). Relaxing the saddle in r²SCAN+U moved atoms by up to 0.07 Å. That took 1 step for the saddle.", "No barrier is given for all three directions, since the search in the learned potential failed to reach the saddle of a hop that may decide the barrier, and a second search, in PET-OMat, gave no sound path either.", "PET-OMat learned the oxides and fluorides of Co with a Hubbard U.", "The remaining notes are on the crystal's structure and ground state.", "The crystal comes out as a metal with its U, which suits insulators: a U favours moments, and an order of charges or orbitals that would open a gap can be missed."]}, "run_times": {"this_property": ["The learned potential PET-MAD, relaxations and nudged elastic bands for an interstitial's hops (65 atoms, at least 2 paths, minima and saddles relaxed again with 257 atoms): 66 min on 16 vCPUs (AMD EPYC).", "The learned potential PET-OMat, relaxations and nudged elastic bands for an interstitial's hops (65 atoms, at least 5 paths, minima and saddles relaxed again with 257 atoms): 70 min on 16 vCPUs (AMD EPYC).", "The learned potential PET-OMat, finite-difference Hessian to precondition DFT's steps, 2 runs (65 atoms): 33 to 36 s each on 4 vCPUs (Intel Xeon).", "r²SCAN+U single point, 3 runs (65 atoms, 108 k-points): 1.8 to 8.3 min each on 16 vCPUs, summing to 14 min.", "Together these used 40 vCPU-hours."]}}